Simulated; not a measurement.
{"formula": "Bi2Ge2S5", "space_group": "P-3m1", "property": "orbital make-up of the electronic states", "method": {"name": "r²SCAN+rVV10, with Löwdin's projections of the states", "program": "our DFT code", "known_error": "In our tests on 61 crystals, our DFT code and VASP agreed within 0.05 eV on a centre and 1 point on a share nine times in ten, but another choice of orbitals often changes a share by 10 to 60% of itself, and typically moves a centre by 0.1 eV, or by 0.3 for an early metal's d and 0.7 for a metal's p."}, "notes": ["Our DFT code projects the states on free atoms' orbitals, made orthogonal by Löwdin's method, and our own script averages over energy, so counts and shares are approximate.", "A shell's centre is the mean energy of the middle 80% of its filled states, over all its element's atoms, and its marks are the means around their 10% and 90% points. Its count includes its share of the bonds, so a formally empty shell has one too.", "Energies are from the valence-band top, and states are counted down to −17 eV. A shell may have gaps between its marks, so its centre is a mean and needn't be a level. Weight in a distant band can pull a mark far out, and the centre too.", "The shares of the highest filled and the lowest empty state are means over any states that are degenerate with them. Those within 0.3 eV can differ, since a flatter band nearby can outweigh that state.", "The rest of the states lies in shells that aren't named, such as most elements' outer s, or in no orbital, as between the atoms.", "These states are calculated without spin–orbit coupling, which would split Bi 6p, and could mix or swap the make-up of the band edges.", "The remaining notes are on the crystal's structure and ground state.", "The ground state's two gaps alone don't show whether spin–orbit coupling has inverted the bands.", "Without spin–orbit coupling, the gap in r²SCAN+rVV10 of a compound of Pb, Bi or Po can be far wider than the real one, as it is in PbTe and Bi₂Te₃.", "With spin–orbit coupling a gap in r²SCAN+rVV10 is usually too narrow, unless the bands are inverted, so it needn't be nearer the real one than the gap without."], "values": {"filled_shells": {"Bi 6s": {"electrons_per_atom": 2.0, "centre_eV": -10.55, "lower_mark_eV": -14.3, "upper_mark_eV": -3.2}, "Bi 6p": {"electrons_per_atom": 2.2, "centre_eV": null, "lower_mark_eV": null, "upper_mark_eV": -2.3}, "Ge 4s": {"electrons_per_atom": 1.9, "centre_eV": -6.69, "lower_mark_eV": -10.7, "upper_mark_eV": -0.7}, "Ge 4p": {"electrons_per_atom": 1.8, "centre_eV": null, "lower_mark_eV": null, "upper_mark_eV": -1.8}, "S 3p": {"electrons_per_atom": 4.6, "centre_eV": -3.08, "lower_mark_eV": -6.4, "upper_mark_eV": -1.0}}, "shares_within_0.3_eV_of_the_valence_band_top_percent": {"S 3p": 63, "Ge 4s": 22, "Bi 6s": 4, "Bi 6p": 4, "Ge 4p": 4, "the rest": 4}, "shares_within_0.3_eV_of_the_conduction_band_bottom_percent": {"Ge 4p": 45, "Bi 6p": 25, "S 3p": 6, "Bi 6s": 1, "the rest": 24}, "shares_of_the_highest_filled_state_percent": {"S 3p": 66, "Ge 4s": 21, "Bi 6s": 6, "Ge 4p": 2, "Bi 6p": 2, "the rest": 4}, "shares_of_the_lowest_empty_state_percent": {"Ge 4p": 47, "Bi 6p": 24, "S 3p": 1, "the rest": 28}}, "structure": {"cell": {"a": 3.925, "c": 15.657}, "sites": [["Bi", "2c", 0, 0, 0.3154], ["Ge", "2d", "1/3", "2/3", 0.0971], ["S", "1a", 0, 0, 0], ["S", "2d", "1/3", "2/3", 0.4099], ["S", "2d", "1/3", "2/3", 0.8074]], "relaxed_in": "r²SCAN+rVV10", "starting_structure": "a calculated one, made by putting other elements into a structure from the Materials Project or the Crystallography Open Database and relaxing it with the learned potential PET-OMat"}, "ground_state": {"method": "r²SCAN+rVV10", "program": "our DFT code", "energy_above_hull_meV_per_atom": 85, "magnetic_order": "none"}, "notes_on_the_results": {"notes": ["Part of Bi 6p lies far down, among the s bands, which pull its lower mark down to −13.0 eV, and can pull its centre too, which comes out at −4.91 eV, so neither is given as a value.", "Part of Ge 4p lies far down, among the s bands, which pull its lower mark down to −13.4 eV, and can pull its centre too, which comes out at −4.90 eV, so neither is given as a value."]}, "run_times": {"this_property": ["Our DFT code, r²SCAN+rVV10 single point with density of states (9 atoms, 243 k-points, 1,024-point k-mesh for the density of states): 11 s on 16 vCPUs (AMD EPYC)."]}}